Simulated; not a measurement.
{"formula": "Rb2Au2P2S6", "space_group": "C2/m", "property": "spin–orbit splittings at the band edges", "method": {"name": "r²SCAN with spin–orbit coupling", "program": "dft", "known_error": "In our tests on 11 semiconductors with no atom heavier than tellurium, r²SCAN's split-off energies were typically 5% under the measured ones (in Carrier and Wei, arXiv:cond-mat/0403409), while its gaps are usually too narrow, and its spin splittings have had only one test against measurement (Sakano et al., arXiv:1205.3005)."}, "notes": ["The bands, and so the gap, were made self-consistent with spin–orbit coupling, with no atom moved.", "The crystal has an inversion, which with time reversal keeps every level twofold, so no band's spins are split.", "Coordinates of k are in the reciprocal axes of the conventional cell.", "The remaining notes are on the crystal's structure and ground state.", "The gap in r²SCAN+rVV10 is typically 20 to 30% too narrow, by our tests."], "structure": {"cell": {"a": 12.083, "b": 6.899, "c": 7.879, "beta": 114.35}, "sites": [["Rb", "4i", 0.2042, 0, 0.7343], ["Au", "4g", 0, 0.244, 0], ["P", "4i", 0.4726, 0, 0.3446], ["S", "4i", 0.2937, 0, 0.2085], ["S", "8j", 0.0604, 0.2517, 0.3177]], "relaxed_in": "r²SCAN+rVV10", "starting_structure": "a calculated one from the Open Quantum Materials Database"}, "values": {"r²SCAN_gap_without_the_coupling_eV": 1.98, "r²SCAN_gap_with_the_coupling_eV": 1.9, "valence_top_at": "zone-boundary point k = (1, 0, −0.5)", "conduction_bottom_at": "near k = (0.33, 0, −0.52)", "valence_spin_splitting_meV": 0, "valence_spin_splitting_coefficient_α_eV_Å": 0, "conduction_spin_splitting_meV": 0, "conduction_spin_splitting_coefficient_α_eV_Å": 0}, "ground_state": {"method": "r²SCAN+rVV10", "program": "dft", "energy_above_hull_meV_per_atom": 0, "magnetic_order": "none"}, "notes_on_the_results": {"notes": ["Without the coupling, neither edge is a threefold level that lies clear of the other bands, so no split-off energy is given."]}, "run_times": {"this_property": ["r²SCAN single point, 2 runs (12 atoms): 9 s (30 k-points) and 18 s (144 k-points) on 4 vCPUs.", "r²SCAN single point with band energies (12 atoms, 30 k-points, bands at 76 k-points): 7 s on 16 vCPUs (AMD EPYC).", "r²SCAN single point with band energies (12 atoms, 30 k-points, bands at 55 k-points): 18 s on 4 vCPUs (AMD EPYC).", "r²SCAN+SOC single point with band energies (12 atoms, 30 k-points, with a search for the band edges over many further k-points): 10 s on 16 vCPUs (AMD EPYC).", "Together these used 7.5 vCPU-minutes."]}}